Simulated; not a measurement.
{"formula": "Ca2LaRuO6", "space_group": "P2_1/c", "property": "orbital make-up of the electronic states", "method": {"name": "r²SCAN, with Löwdin's projections of the states", "program": "our DFT code", "known_error": "In our tests on 61 crystals, our DFT code and VASP agreed within 0.05 eV on a centre and 1 point on a share nine times in ten, but another choice of orbitals often changes a share by 10 to 60% of itself, and typically moves a centre by 0.1 eV, or by 0.3 for an early metal's d and 0.7 for a metal's p."}, "notes": ["Our DFT code projects the states on free atoms' orbitals, made orthogonal by Löwdin's method, and our own script averages over energy, so counts and shares are approximate.", "A shell's centre is the mean energy of the middle 80% of its filled states, over all its element's atoms, and its marks are the means around their 10% and 90% points. Its count includes its share of the bonds, so a formally empty shell has one too.", "What a shell has below the lowest energy that is counted, as in the 2s bands of N, O and F, is left out, so its count can be short.", "Energies are from the valence-band top, and states are counted down to −12 eV. A shell may have gaps between its marks, so its centre is a mean and needn't be a level. Weight in a distant band can pull a mark far out, and the centre too.", "The shares of the highest filled and the lowest empty state are means over any states that are degenerate with them. Those within 0.3 eV can differ, since a flatter band nearby can outweigh that state.", "The rest of the states lies in shells that aren't named, such as most elements' outer s, or in no orbital, as between the atoms. Most metals' empty p shells aren't projected on, so their neighbours' counts and shares take in part of that weight.", "The empty d shell of Ca is projected on for the shares, and not for the counts.", "The d shells of Ca and La are wide enough to take in part of the neighbours' states, so their weight in the filled states can be too high.", "The f shell of La is empty in the free atom, so its count is mixed in from other states, and its weight in the filled states depends much on the projection.", "The remaining notes are on the crystal's structure and ground state.", "r²SCAN can choose the wrong magnetic order, or give one to a crystal that really has none."], "caution": "The crystal's structure or ground state is in some doubt; see the notes after the results.", "structure": {"cell": {"a": 5.597, "b": 5.959, "c": 9.906, "beta": 124.62}, "sites": [["Ca", "4e", 0.2504, 0.0525, 0.736], ["La", "2a", 0, 0, 0], ["Ru", "2d", 0.5, 0, 0.5], ["O", "4e", 0.1571, 0.0733, 0.2791], ["O", "4e", 0.2567, 0.6701, 0.0454], ["O", "4e", 0.4196, 0.228, 0.0834]], "relaxed_in": "r²SCAN", "starting_structure": "a guess, made by putting other elements into a known structure and scaling its cell"}, "values": {"filled_shells": {"La 5d": {"electrons_per_atom": 1.2, "centre_eV": -2.94, "lower_mark_eV": -5.2, "upper_mark_eV": -1.2}, "La 4f": {"electrons_per_atom": 0.3, "centre_eV": -1.84, "lower_mark_eV": -4.0, "upper_mark_eV": -0.5}, "Ru 4d": {"electrons_per_atom": 5.5, "centre_eV": -3.98, "lower_mark_eV": -5.4, "upper_mark_eV": -0.2}, "O 2p": {"electrons_per_atom": 5.0, "centre_eV": -2.34, "lower_mark_eV": -4.7, "upper_mark_eV": -0.8}}, "shares_within_0.3_eV_of_the_valence_band_top_percent": {"O 2p": 55, "Ru 4d": 37, "Ca 3d": 2, "La 5d": 1, "La 4f": 1, "the rest": 3}, "shares_within_0.3_eV_of_the_conduction_band_bottom_percent": {"Ru 4d": 64, "O 2p": 27, "La 5d": 3, "Ca 3d": 2, "La 4f": 1, "the rest": 3}, "shares_of_the_highest_filled_state_percent": {"O 2p": 57, "Ru 4d": 36, "Ca 3d": 2, "La 5d": 1, "La 4f": 1, "the rest": 2}, "shares_of_the_lowest_empty_state_percent": {"Ru 4d": 65, "O 2p": 22, "La 5d": 6, "Ca 3d": 2, "La 4f": 1, "the rest": 3}}, "ground_state": {"method": "r²SCAN", "program": "our DFT code", "energy_above_hull_meV_per_atom": 83, "magnetic_order": "antiferromagnetic"}, "notes_on_the_results": {"notes": ["The remaining notes are on the crystal's structure and ground state.", "The crystal lies 83 meV per atom above another structure of this formula, one from the Materials Project in space group Pc.", "Without a U, the gap in r²SCAN of a compound with moments on an open d shell can be several times too narrow.", "The ground state leaves out spin–orbit coupling, which is strong on Ru, and can change or remove the moments, and with them the order and any gap."]}, "run_times": {"this_property": ["Our DFT code, r²SCAN single point with density of states, 2 runs (40 atoms, 45 k-points, 360-point k-mesh for the density of states, spin-polarised): 6.2 to 12 min each on 16 vCPUs (Intel Xeon).", "Of these, the runs added for the analysis of the shells (methods run: r²SCAN) used 3.2 vCPU-hours.", "Of these, the runs added for the analysis of the band edges (methods run: r²SCAN) used 99 vCPU-minutes.", "A calculation may also rest on runs that weren't added for it."]}}